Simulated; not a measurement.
{"formula": "CrCoIr2", "space_group": "Amm2", "property": "relaxed structure and formation energy", "method": {"name": "r²SCAN", "program": "dft", "known_error": "On magnetic metals in our tests, it missed measured formation enthalpies by 0.08 eV per atom and volumes by 2% on average. Its competing phases and elements may have used any of our builds. Put on one zero, their energies agreed within 0.13 meV per atom in nine of ten, but about one magnetic run in fifty ended in another state."}, "notes": ["A learned potential took the relaxation's first steps, and DFT finished it. No distortion of lower symmetry was looked for, except any that an order of spins or orbitals brings, so the crystal may be unstable against one.", "The values with spin–orbit coupling rest on a further run, with no atom moved and the spins started along c. All the others leave it out.", "The hull is built from a list of measured and predicted phases of these elements, in the same method. Most of those were relaxed by a learned potential and then loosely by DFT, which in a few left the potential's cell as it was.", "In our tests the cohesive energies of 22 transition metals missed by 0.4 eV per atom on average, and a compound carries its elements' errors in proportion.", "The states at the Fermi level are averaged over about 0.1 eV.", "A label such as Cr1 counts that element's sites, in the structure's order.", "The formation energy is relative to antiferromagnetic bcc Cr, ferromagnetic fcc Co (lower in r²SCAN than its usual form) and fcc Ir.", "r²SCAN puts the magnetic metals Cr, Fe and Co too low in energy beside many of their compounds, so one that has been made can seem unstable, most of all where that element is among its competing phases. In our tests, the formation energies of CoSb, Co₂P, Zr₂Co, HfCo₂, FeGe, FeSi and Cr₃Si lay about 0.1 to 0.2 eV per atom above measured ones, but those of Pt's alloys with Cr or Fe (CrPt₃, FePt, FePt₃ and Fe₃Pt) lay about as far below.", "r²SCAN can give a metal moments that are too large, or that the real one lacks, and can choose the wrong order."], "values": {"formation_energy_eV_per_atom": -0.124, "energy_above_hull_meV_per_atom": 63, "cohesive_energy_eV_per_atom": 5.74, "band_gap_eV": 0.0, "states_at_fermi_level_per_eV_per_atom": 0.78, "unenhanced_sommerfeld_coefficient_mJ_per_K2_per_mol_of_atoms": 1.84, "density_g_per_cm3": 15.65, "volume_Å3_per_atom": 13.14, "magnetic_order": "ferrimagnetic", "kind_of_order_is_decided_in_this_method": true, "net_moment_μB_per_formula_unit": 0.25, "formation_energy_with_spin_orbit_eV_per_atom": -0.128, "band_gap_with_spin_orbit_eV": 0.0, "states_at_fermi_level_with_spin_orbit_per_eV_per_atom": 0.76, "dimensions_of_bonding": 3, "is_polar": true, "nearest_neighbours_Å": {"Co–Ir": 2.59, "Cr–Ir": 2.6}, "neighbours": {"Cr1": "8 Ir (2 at 2.61, 4 at 2.63 and 2 at 2.67 Å) and 4 Co at 2.68 Å [anticuboctahedron]", "Cr2": "8 Ir at 2.60 to 2.73 Å and 4 Co at 2.63 Å [anticuboctahedron]", "Co": "6 Ir at 2.59 to 2.70 Å, 4 Cr (2 at 2.63 and 2 at 2.68 Å) and 2 Co at 2.66 and 2.68 Å [anticuboctahedron]", "Ir1": "4 Cr (2 at 2.60 and 2 at 2.67 Å), 4 Ir at 2.65 Å and 4 Co (2 at 2.66 and 2 at 2.70 Å) [anticuboctahedron]", "Ir2": "4 Cr (2 at 2.61 and 2 at 2.67 Å), 4 Co at 2.63 Å and 4 Ir (2 at 2.66 and 2 at 2.70 Å) [anticuboctahedron]", "Ir3": "2 Co at 2.59 Å, 4 Cr (3 at 2.63 and 1 at 2.73 Å) and 6 Ir (3 at 2.65, 1 at 2.66 and 2 at 2.70 Å) [anticuboctahedron]"}, "shortest_distances_of_other_pairs_Å": {"Cr–Cr": 3.74}, "lowest_mixture_of_other_formulas": [{"formula": "CrIr3", "space_group": "Pm-3m", "share_of_atoms": 0.5, "formation_energy_eV_per_atom": -0.249, "structure_is_from": "the Materials Project"}, {"formula": "CrIr", "space_group": "Pmma", "share_of_atoms": 0.25, "formation_energy_eV_per_atom": -0.249, "structure_is_by_analogy": true}, {"formula": "Co", "share_of_atoms": 0.25}], "energy_above_that_mixture_meV_per_atom": 63}, "structure": {"cell": {"a": 4.236, "b": 5.344, "c": 9.286}, "sites": [["Cr", "2a", 0, 0, 0], ["Cr", "2b", 0.5, 0, 0.3337], ["Co", "4d", 0, 0.2511, 0.2495], ["Ir", "2a", 0, 0, 0.4968], ["Ir", "2b", 0.5, 0, 0.8354], ["Ir", "4e", 0.5, 0.2478, 0.0889]], "relaxed_in": "r²SCAN", "before_relaxation": {"source": "a calculated one from the Open Quantum Materials Database", "space_group": "Amm2", "cell": {"a": 4.182, "b": 5.344, "c": 9.219}, "sites": [["Cr", "2a", 0, 0, 0], ["Cr", "2b", 0.5, 0, 0.3294], ["Co", "4d", 0, 0.2453, 0.2522], ["Ir", "2a", 0, 0, 0.4959], ["Ir", "2b", 0.5, 0, 0.8347], ["Ir", "4e", 0.5, 0.2459, 0.0888]]}}, "notes_on_the_results": {"notes": ["Another structure of this formula, one from OQMD in space group Pmmn, lies 12 meV per atom below the crystal. That structure has a formation energy of −0.136 eV per atom and 13.0 Å³ per atom, and is listed with 8 atoms in its primitive cell. On its own mesh of k-points, that structure's gap is zero in r²SCAN."]}, "run_times": {"relaxation_and_ground_state": ["The learned potential PET-OMat, first guess at the structure, which DFT may not use (8 atoms): 7 s on 4 vCPUs (Intel Xeon).", "r²SCAN single point, 15 runs: from 26 s (8 atoms, 336 k-points, light settings) to 2.3 min (8 atoms, 300 k-points, spin-polarised, light settings) on 4 vCPUs (Intel Xeon), summing to 16 min.", "r²SCAN single point, 13 runs (spin-polarised): from 15 s (16 atoms, 168 k-points, light settings) to 43 s (8 atoms, 864 k-points) on 16 vCPUs (Intel Xeon), summing to 6.2 min.", "r²SCAN relaxation, 2 runs (8 atoms, spin-polarised): 4.6 min (864 k-points, 4 steps) and 7.1 min (360 k-points, 7 steps) on 16 vCPUs (Intel Xeon).", "r²SCAN single point, 4 runs (8 atoms, spin-polarised): from 2.8 min (256 k-points, light settings) to 12 min (300 k-points, light settings) on 4 vCPUs (Intel Xeon), summing to 25 min.", "r²SCAN single point, 2 runs (8 atoms, 864 k-points, spin-polarised): 97 s to 1.8 min each on 16 vCPUs.", "r²SCAN relaxation, 4 runs (spin-polarised): from 15 s (8 atoms, 360 k-points, 2 steps) to 75 s (8 atoms, 336 k-points, 8 steps) on 16 vCPUs (Intel Xeon), summing to 3.2 min.", "r²SCAN single point with band energies (8 atoms, 864 k-points, bands at 325 k-points, spin-polarised): 86 s on 16 vCPUs (Intel Xeon).", "r²SCAN single point with density of states (8 atoms, 216 k-points, 1,728-point k-mesh for the density of states, spin-polarised): 13 s on 16 vCPUs (AMD EPYC).", "r²SCAN+SOC single point with density of states (8 atoms, 216 k-points, 1,728-point k-mesh for the density of states): 1.8 min on 16 vCPUs (Intel Xeon).", "Together these used 10 vCPU-hours."]}}